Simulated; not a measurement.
{"series": "AlN with 4 X on cation sites and 4 Ge on cation sites, in a cell of 48 formula units, stress-free", "what_changes": "the element X", "about": "These values are gathered from the members' own records, and the series may have further members that aren't given here. A pair of members is compared in the methods that have both. The methods disagree on it if two put it in opposite orders, each by more than any stated margin, and it's otherwise too close to tell if one is within that margin. Signs are counted likewise. A percentage is null where the mean size is within the margin. Agreement between methods doesn't show that they're right.", "quantities": [{"quantity": "the rock salt phase's energy over the wurtzite phase's, in meV per formula unit", "methods_and_checks": ["DFT, from structures that the learned potential PET-MAD proposed. Each semilocal functional has its own relaxations, and any other method is a single point on those of r²SCAN+rVV10. Rock salt's cations are always quasi-random. The nearest checks against measurements follow, for r²SCAN+rVV10. The dopant's share past which rock salt is lower than wurtzite, against where it first appears in films: 33% off on 4 values (mark 25%). This missed our marks. It's 49% against 35 to 40% in AlScN, 37% against 58% in ZnMgO, and 19% against 30% in AlCrN."], "members": [{"member": "Be", "r²SCAN+rVV10": 388.7, "r²SCAN": 428.5, "PBEsol": 296.8, "LDA": 286.1, "HSE06": 383.0}, {"member": "Mg", "r²SCAN+rVV10": 309.1, "r²SCAN": 351.9, "PBEsol": 223.3, "LDA": 208.7, "HSE06": 308.3}, {"member": "Ca", "r²SCAN+rVV10": 350.7, "r²SCAN": 394.2, "PBEsol": 255.5, "LDA": 241.9, "HSE06": 354.5}, {"member": "Sr", "r²SCAN+rVV10": 461.5, "r²SCAN": 502.3, "PBEsol": 356.4, "LDA": 351.2, "HSE06": 461.7}, {"member": "Zn", "r²SCAN+rVV10": 395.3, "r²SCAN": 438.9, "PBEsol": 308.8, "LDA": 299.7, "HSE06": 394.6}], "agreement": {"margin": 2.0, "all methods": {"on_each_member's_sign": {"agree": 5, "disagree": 0}, "on_each_pair's_order": {"agree": 10, "disagree": 0}}, "r²SCAN against r²SCAN+rVV10": {"on_each_member's_sign": {"agree": 5, "disagree": 0}, "on_each_pair's_order": {"agree": 10, "disagree": 0}, "mean_difference": 42.1, "mean_absolute_difference_as_percent_of_the_mean_size": 11.0, "mean_absolute_difference_in_changes_between_members_as_percent_of_their_mean_size": 2.9}, "PBEsol against r²SCAN+rVV10": {"on_each_member's_sign": {"agree": 5, "disagree": 0}, "on_each_pair's_order": {"agree": 10, "disagree": 0}, "mean_difference": -92.9, "mean_absolute_difference_as_percent_of_the_mean_size": 24.4, "mean_absolute_difference_in_changes_between_members_as_percent_of_their_mean_size": 13.5}, "LDA against r²SCAN+rVV10": {"on_each_member's_sign": {"agree": 5, "disagree": 0}, "on_each_pair's_order": {"agree": 10, "disagree": 0}, "mean_difference": -104.0, "mean_absolute_difference_as_percent_of_the_mean_size": 27.2, "mean_absolute_difference_in_changes_between_members_as_percent_of_their_mean_size": 10.8}, "HSE06 against r²SCAN+rVV10": {"on_each_member's_sign": {"agree": 5, "disagree": 0}, "on_each_pair's_order": {"agree": 10, "disagree": 0}, "mean_difference": -0.64, "mean_absolute_difference_as_percent_of_the_mean_size": 0.6, "mean_absolute_difference_in_changes_between_members_as_percent_of_their_mean_size": 5.7}}}, {"quantity": "the wurtzite phase's gap, in eV", "methods_and_checks": ["DFT, from structures that the learned potential PET-MAD proposed. Each semilocal functional has its own relaxations, and any other method is a single point on those of r²SCAN+rVV10. The gap counts a defect's level. The nearest checks against measurements follow. The HSE06 gap, against AlScN, AlBN, AlYN and ZnMgO films: 12% off on 13 values (mark 10%); the changes are 39% off; 7 of 8 go the right way. This missed our marks."], "members": [{"member": "Be", "r²SCAN+rVV10": 3.85, "r²SCAN": 3.85, "PBEsol": 3.2, "LDA": 3.42, "HSE06": 4.71}, {"member": "Mg", "r²SCAN+rVV10": 3.54, "r²SCAN": 3.54, "PBEsol": 2.91, "LDA": 3.12, "HSE06": 4.41}, {"member": "Ca", "r²SCAN+rVV10": 2.97, "r²SCAN": 2.97, "PBEsol": 2.41, "LDA": 2.59, "HSE06": 3.86}, {"member": "Sr", "r²SCAN+rVV10": 2.73, "r²SCAN": 2.72, "PBEsol": 2.17, "LDA": 2.35, "HSE06": 3.59}, {"member": "Zn", "r²SCAN+rVV10": 3.26, "r²SCAN": 3.26, "PBEsol": 2.68, "LDA": 2.89, "HSE06": 4.18}], "agreement": {"margin": 0.03, "all methods": {"on_each_member's_sign": {"agree": 5, "disagree": 0}, "on_each_pair's_order": {"agree": 10, "disagree": 0}}, "r²SCAN against r²SCAN+rVV10": {"on_each_member's_sign": {"agree": 5, "disagree": 0}, "on_each_pair's_order": {"agree": 10, "disagree": 0}, "mean_difference": -0.002, "mean_absolute_difference_as_percent_of_the_mean_size": 0.1, "mean_absolute_difference_in_changes_between_members_as_percent_of_their_mean_size": 0.7}, "PBEsol against r²SCAN+rVV10": {"on_each_member's_sign": {"agree": 5, "disagree": 0}, "on_each_pair's_order": {"agree": 10, "disagree": 0}, "mean_difference": -0.596, "mean_absolute_difference_as_percent_of_the_mean_size": 18.2, "mean_absolute_difference_in_changes_between_members_as_percent_of_their_mean_size": 8.9}, "LDA against r²SCAN+rVV10": {"on_each_member's_sign": {"agree": 5, "disagree": 0}, "on_each_pair's_order": {"agree": 10, "disagree": 0}, "mean_difference": -0.396, "mean_absolute_difference_as_percent_of_the_mean_size": 12.1, "mean_absolute_difference_in_changes_between_members_as_percent_of_their_mean_size": 5.7}, "HSE06 against r²SCAN+rVV10": {"on_each_member's_sign": {"agree": 5, "disagree": 0}, "on_each_pair's_order": {"agree": 10, "disagree": 0}, "mean_difference": 0.88, "mean_absolute_difference_as_percent_of_the_mean_size": 26.9, "mean_absolute_difference_in_changes_between_members_as_percent_of_their_mean_size": 5.3}}}, {"quantity": "the barrier to uniform reversal by the layered hexagonal structure, in meV per formula unit", "methods_and_checks": ["DFT, from structures that the learned potential PET-MAD proposed. Each semilocal functional has its own relaxations, and any other method is a single point on those of r²SCAN+rVV10. A barrier is its top over the starting state, so it leaves out the larger climb from any lower structure on the way. Barriers have no measured values. The nearest checks against measurements follow, for r²SCAN+rVV10. The steepest slope of a uniform reversal's energy against its polarisation, in stress-free cells, against alloy films' coercive fields: 4.0 times as large on 9 values (mark 50%). This missed our marks. In clamped AlScN it's 6 times. Films switch by nuclei and moving walls. That slope's relative changes, against those of coercive fields: the changes are 39% off; 12 of 14 go the right way. This met our marks."], "members": [{"member": "Be", "r²SCAN+rVV10": 257.4, "r²SCAN": 266.2, "PBEsol": 224.4, "LDA": 224.7, "HSE06": 255.0}, {"member": "Mg", "r²SCAN+rVV10": 228.0, "r²SCAN": 237.4, "PBEsol": 196.7, "LDA": 195.4, "HSE06": 226.9}, {"member": "Ca", "r²SCAN+rVV10": 253.3, "r²SCAN": 263.3, "PBEsol": 212.3, "LDA": 210.4, "HSE06": 252.5}, {"member": "Sr", "r²SCAN+rVV10": 323.3, "r²SCAN": 332.6, "PBEsol": 273.3, "LDA": 275.5, "HSE06": 319.1}, {"member": "Zn", "r²SCAN+rVV10": 269.4, "r²SCAN": 279.3, "PBEsol": 235.5, "LDA": 236.4, "HSE06": 267.3}], "agreement": {"margin": 2.0, "all methods": {"on_each_member's_sign": {"agree": 5, "disagree": 0}, "on_each_pair's_order": {"agree": 10, "disagree": 0}}, "r²SCAN against r²SCAN+rVV10": {"on_each_member's_sign": {"agree": 5, "disagree": 0}, "on_each_pair's_order": {"agree": 10, "disagree": 0}, "mean_difference": 9.48, "mean_absolute_difference_as_percent_of_the_mean_size": 3.6, "mean_absolute_difference_in_changes_between_members_as_percent_of_their_mean_size": 1.5}, "PBEsol against r²SCAN+rVV10": {"on_each_member's_sign": {"agree": 5, "disagree": 0}, "on_each_pair's_order": {"agree": 10, "disagree": 0}, "mean_difference": -37.8, "mean_absolute_difference_as_percent_of_the_mean_size": 14.2, "mean_absolute_difference_in_changes_between_members_as_percent_of_their_mean_size": 22.0}, "LDA against r²SCAN+rVV10": {"on_each_member's_sign": {"agree": 5, "disagree": 0}, "on_each_pair's_order": {"agree": 10, "disagree": 0}, "mean_difference": -37.8, "mean_absolute_difference_as_percent_of_the_mean_size": 14.2, "mean_absolute_difference_in_changes_between_members_as_percent_of_their_mean_size": 19.6}, "HSE06 against r²SCAN+rVV10": {"on_each_member's_sign": {"agree": 5, "disagree": 0}, "on_each_pair's_order": {"agree": 10, "disagree": 0}, "mean_difference": -2.12, "mean_absolute_difference_as_percent_of_the_mean_size": 0.8, "mean_absolute_difference_in_changes_between_members_as_percent_of_their_mean_size": 3.9}}}, {"quantity": "the barrier on the lowest free path found, in meV per formula unit", "methods_and_checks": ["DFT, from structures that the learned potential PET-MAD proposed. Each semilocal functional has its own relaxations, and any other method is a single point on those of r²SCAN+rVV10. A barrier is its top over the starting state, so it leaves out the larger climb from any lower structure on the way. On a free path the rows of atoms needn't reverse in step, so its barrier depends on the cell's size. The main method is r²SCAN+rVV10. The other methods have only the saddle that is highest in the main one. Barriers have no measured values. The nearest checks against measurements follow, for r²SCAN+rVV10. The steepest slope of a uniform reversal's energy against its polarisation, in stress-free cells, against alloy films' coercive fields: 4.0 times as large on 9 values (mark 50%). This missed our marks. In clamped AlScN it's 6 times. Films switch by nuclei and moving walls. That slope's relative changes, against those of coercive fields: the changes are 39% off; 12 of 14 go the right way. This met our marks."], "members": [{"member": "Be", "r²SCAN+rVV10": 85.1, "r²SCAN": 81.3, "PBEsol": 83.5, "LDA": 86.9, "HSE06": 81.7}, {"member": "Mg", "r²SCAN+rVV10": 88.4, "r²SCAN": 85.0, "PBEsol": 85.3, "LDA": 88.7, "HSE06": 85.1}, {"member": "Ca", "r²SCAN+rVV10": 79.3, "r²SCAN": 76.3, "PBEsol": 76.2, "LDA": 79.4, "HSE06": 76.1}, {"member": "Sr", "r²SCAN+rVV10": 80.4, "r²SCAN": 77.4, "PBEsol": 77.8, "LDA": 80.8, "HSE06": 77.3}, {"member": "Zn", "r²SCAN+rVV10": 94.0, "r²SCAN": 90.5, "PBEsol": 90.2, "LDA": 94.0, "HSE06": 89.7}], "agreement": {"margin": 2.0, "all methods": {"on_each_member's_sign": {"agree": 5, "disagree": 0}, "on_each_pair's_order": {"agree": 8, "disagree": 0, "too_close_to_tell": 2}}, "r²SCAN against r²SCAN+rVV10": {"on_each_member's_sign": {"agree": 5, "disagree": 0}, "on_each_pair's_order": {"agree": 9, "disagree": 0, "too_close_to_tell": 1}, "mean_difference": -3.34, "mean_absolute_difference_as_percent_of_the_mean_size": 3.9, "mean_absolute_difference_in_changes_between_members_as_percent_of_their_mean_size": 5.6}, "PBEsol against r²SCAN+rVV10": {"on_each_member's_sign": {"agree": 5, "disagree": 0}, "on_each_pair's_order": {"agree": 8, "disagree": 0, "too_close_to_tell": 2}, "mean_difference": -2.84, "mean_absolute_difference_as_percent_of_the_mean_size": 3.3, "mean_absolute_difference_in_changes_between_members_as_percent_of_their_mean_size": 13.1}, "LDA against r²SCAN+rVV10": {"on_each_member's_sign": {"agree": 5, "disagree": 0}, "on_each_pair's_order": {"agree": 8, "disagree": 0, "too_close_to_tell": 2}, "mean_difference": 0.52, "mean_absolute_difference_as_percent_of_the_mean_size": 0.6, "mean_absolute_difference_in_changes_between_members_as_percent_of_their_mean_size": 10.4}, "HSE06 against r²SCAN+rVV10": {"on_each_member's_sign": {"agree": 5, "disagree": 0}, "on_each_pair's_order": {"agree": 9, "disagree": 0, "too_close_to_tell": 1}, "mean_difference": -3.46, "mean_absolute_difference_as_percent_of_the_mean_size": 4.0, "mean_absolute_difference_in_changes_between_members_as_percent_of_their_mean_size": 7.0}}}, {"quantity": "the polarisation that reverses by the layered hexagonal structure, in μC/cm²", "methods_and_checks": ["DFT, from structures that the learned potential PET-MAD proposed. Each semilocal functional has its own relaxations, and any other method is a single point on those of r²SCAN+rVV10. The nearest checks against measurements follow, for r²SCAN+rVV10. The polarisation, against the remanent one of AlScN, AlBN, AlYN, AlGdN, GaScN and ZnMgO films: 7% off on 15 values (mark 10%); the changes are 37% off; 6 of 6 go the right way. This met our marks."], "members": [{"member": "Be", "r²SCAN+rVV10": 137.1, "r²SCAN": 136.8, "PBEsol": 136.0, "LDA": 138.2}, {"member": "Mg", "r²SCAN+rVV10": 134.1, "r²SCAN": 133.8, "PBEsol": 133.0, "LDA": 135.1}, {"member": "Ca", "r²SCAN+rVV10": 131.7, "r²SCAN": 131.4, "PBEsol": 130.7, "LDA": 132.8}, {"member": "Sr", "r²SCAN+rVV10": 130.4, "r²SCAN": 130.0, "PBEsol": 129.5, "LDA": 131.6}, {"member": "Zn", "r²SCAN+rVV10": 135.5, "r²SCAN": 135.1, "PBEsol": 134.5, "LDA": 136.8}], "agreement": {"margin": 0.3, "all methods": {"on_each_member's_sign": {"agree": 5, "disagree": 0}, "on_each_pair's_order": {"agree": 10, "disagree": 0}}, "r²SCAN against r²SCAN+rVV10": {"on_each_member's_sign": {"agree": 5, "disagree": 0}, "on_each_pair's_order": {"agree": 10, "disagree": 0}, "mean_difference": -0.34, "mean_absolute_difference_as_percent_of_the_mean_size": 0.3, "mean_absolute_difference_in_changes_between_members_as_percent_of_their_mean_size": 1.7}, "PBEsol against r²SCAN+rVV10": {"on_each_member's_sign": {"agree": 5, "disagree": 0}, "on_each_pair's_order": {"agree": 10, "disagree": 0}, "mean_difference": -1.02, "mean_absolute_difference_as_percent_of_the_mean_size": 0.8, "mean_absolute_difference_in_changes_between_members_as_percent_of_their_mean_size": 2.9}, "LDA against r²SCAN+rVV10": {"on_each_member's_sign": {"agree": 5, "disagree": 0}, "on_each_pair's_order": {"agree": 10, "disagree": 0}, "mean_difference": 1.14, "mean_absolute_difference_as_percent_of_the_mean_size": 0.9, "mean_absolute_difference_in_changes_between_members_as_percent_of_their_mean_size": 4.1}}}]}